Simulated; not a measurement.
{"formula": "CuNb4Te2Se6", "space_group": "C2/m", "property": "one free layer's structure and bands, and the energy to peel it off the crystal", "method": {"name": "r²SCAN+rVV10", "program": "dft", "known_error": "Layers with moments or a Hubbard U are all but untested against measurement, and in our tests of r²SCAN+rVV10 on others its exfoliation energies lay within the wide scatter of measurements for three crystals and 35% under the one measurement for a fourth, and of gapless layers only graphene has been compared, whose work function it put 0.3 eV too low."}, "notes": ["The layer's values leave out spin–orbit coupling.", "The free layer keeps the order of spins that it has within the crystal, and no other was tried.", "r²SCAN can give a metal moments that the real one lacks, so the layer's may be false, and so may the bands that it has with them.", "The shortest contact between the crystal's layers is Te–Se.", "The layer was relaxed with about 14 Å of vacuum between its images, keeping its symmetry, and wasn't tested for distortions or unstable vibrations. Its cell is converged to about 0.3% by its stress, with any steps made between relaxations in fixed cells.", "The space group and the ground state are the bulk crystal's, as are the sizes of the errors in the later notes, though their warnings about the method hold for the layer too."], "caution": "Some of these results are doubtful; see the notes after them.", "values": {"exfoliation_energy_meV_per_Å2": 21.7, "exfoliation_energy_meV_per_atom": 36, "exfoliation_energy_from_a_better_stacking_meV_per_Å2": 24.2, "layer_band_gap_eV": 0.0, "layer_states_at_fermi_level_per_eV_per_atom": 0.43, "layer_work_function_eV": 5.35, "layer_magnetic_order": "antiferromagnetic", "layer_thickness_between_outermost_nuclei_Å": 10.13, "layer_strain_when_freed_percent": 0.0, "layer_spacing_in_the_crystal_Å": 13.23, "shortest_contact_between_layers_Å": 3.82}, "structure": {"free_layer": {"layer_group_in_its_standard_setting": "p2/m11", "cell": {"a": 3.542, "b": 12.201, "gamma": 90.0}, "columns": ["element", "x", "y", "height_Å", "moment_within_its_sphere_μB"], "atoms": [["Cu", 0.0, 0.0, 0.0, 0.0], ["Cu", 0.0, 0.5, 0.0, 0.0], ["Nb", 0.5, 0.2431, -3.133, -0.23], ["Nb", 0.5, 0.7431, -3.133, 0.23], ["Nb", 0.0, 0.0006, -3.11, 0.03], ["Nb", 0.0, 0.5006, -3.11, -0.03], ["Nb", 0.0, 0.4994, 3.11, 0.03], ["Nb", 0.0, 0.9994, 3.11, -0.03], ["Nb", 0.5, 0.2569, 3.133, -0.23], ["Nb", 0.5, 0.7569, 3.133, 0.23], ["Te", 0.0, 0.1625, -5.065, 0.01], ["Te", 0.0, 0.6625, -5.065, -0.01], ["Te", 0.0, 0.3375, 5.065, 0.01], ["Te", 0.0, 0.8375, 5.065, -0.01], ["Se", 0.5, 0.4139, -4.725, 0.01], ["Se", 0.5, 0.9139, -4.725, -0.01], ["Se", 0.0, 0.1683, -1.492, 0.0], ["Se", 0.0, 0.6683, -1.492, 0.0], ["Se", 0.5, 0.4113, -1.492, 0.0], ["Se", 0.5, 0.9113, -1.492, 0.0], ["Se", 0.0, 0.3317, 1.492, 0.0], ["Se", 0.0, 0.8317, 1.492, 0.0], ["Se", 0.5, 0.0887, 1.492, 0.0], ["Se", 0.5, 0.5887, 1.492, 0.0], ["Se", 0.5, 0.0861, 4.725, 0.01], ["Se", 0.5, 0.5861, 4.725, -0.01]], "relaxed_in": "r²SCAN+rVV10"}, "bulk_crystal": {"cell": {"a": 26.968, "b": 3.542, "c": 6.1, "beta": 101.11}, "sites": [["Cu", "2a", 0, 0, 0], ["Nb", "4i", 0.1181, 0, 0.1], ["Nb", "4i", 0.3817, 0, 0.3853], ["Te", "4i", 0.1911, 0, 0.8363], ["Se", "4i", 0.0563, 0, 0.7125], ["Se", "4i", 0.3211, 0, 0.6739], ["Se", "4i", 0.4434, 0, 0.7748]], "relaxed_in": "r²SCAN+rVV10", "starting_structure": "a calculated one, made by putting other elements into a structure from the Materials Project or the Crystallography Open Database and relaxing it with the learned potential PET-OMat"}}, "ground_state": {"method": "r²SCAN+rVV10", "program": "dft", "energy_above_hull_meV_per_atom": 42, "magnetic_order": "antiferromagnetic", "kind_of_order_is_decided_in_this_method": false}, "notes_on_the_results": {"notes": ["By an estimate from runs of rigid layers, the crystal would gain 2.5 meV/Å² by sliding its layers to another stacking.", "The cell given is the layer's magnetic one, with 2 times the area of its chemical cell.", "The remaining notes are on the crystal's structure and ground state.", "The magnetic order is undecided, since the lowest states are too close to rank with confidence. Only some starts reach its moments, and DFT often gives such a metal moments that the real one lacks, so this one's may not be real."]}, "run_times": {"this_property": ["r²SCAN+rVV10 single point, 7 runs (26 atoms, spin-polarised): from 80 s (80 k-points, cell with vacuum) to 9.2 min (400 k-points) on 16 vCPUs, summing to 33 min.", "r²SCAN+rVV10 relaxation in a fixed cell, 3 runs (26 atoms, 80 k-points, spin-polarised, cell with vacuum, 4 steps): 90 s to 1.8 min each on 16 vCPUs (AMD EPYC), summing to 4.9 min.", "r²SCAN+rVV10 single point with band energies (26 atoms, 80 k-points, bands at 66 k-points, spin-polarised, cell with vacuum): 2.4 min on 16 vCPUs (AMD EPYC).", "Together these used 11 vCPU-hours."]}}